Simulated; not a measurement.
{"formula": "SrCaSnN", "space_group": "Cmcm", "property": "relaxed structure and formation energy", "method": {"name": "r²SCAN", "program": "dft", "known_error": "On compounds other than oxides and halides in our tests, it missed measured formation enthalpies by 0.06 eV per atom and volumes by 1.6% on average. Its competing phases and elements may have used any of our builds. Put on one zero, their energies agreed within 0.13 meV per atom in nine of ten, but about one magnetic run in fifty ended in another state."}, "notes": ["A learned potential took the relaxation's first steps, and DFT finished it. No distortion of lower symmetry was looked for, except any that an order of spins or orbitals brings, so the crystal may be unstable against one.", "The values with spin–orbit coupling rest on a further run, with no atom moved. All the others leave it out.", "The hull is built from a list of measured and predicted phases of these elements, in the same method. Most of those were relaxed by a learned potential and then loosely by DFT, which in a few left the potential's cell as it was.", "The states at the Fermi level are averaged over about 0.1 eV.", "The formation energy is relative to fcc Sr (ferromagnetic in r²SCAN, unlike the real metal; the moments lower that metal by about 8 meV per Sr atom), fcc Ca, grey Sn and N₂ molecules.", "Our list of phases has no other structure of this formula, so none was compared."], "values": {"formation_energy_eV_per_atom": -0.817, "energy_above_hull_meV_per_atom": 38, "cohesive_energy_eV_per_atom": 3.8, "band_gap_eV": 0.0, "states_at_fermi_level_per_eV_per_atom": 0.15, "unenhanced_sommerfeld_coefficient_mJ_per_K2_per_mol_of_atoms": 0.36, "density_g_per_cm3": 4.54, "volume_Å3_per_atom": 23.79, "magnetic_order": "none", "formation_energy_with_spin_orbit_eV_per_atom": -0.817, "band_gap_with_spin_orbit_eV": 0.0, "states_at_fermi_level_with_spin_orbit_per_eV_per_atom": 0.16, "dimensions_of_bonding": 3, "is_polar": false, "nearest_neighbours_Å": {"Ca–N": 2.44, "Sr–N": 2.54, "Sn–Sn": 2.99}, "neighbours": {"Sr": "2 N at 2.54 Å (93° apart), 5 Ca (1 at 3.33 and 4 at 3.75 Å), 6 Sn (4 at 3.48 and 2 at 3.84 Å) and 2 Sr at 3.70 Å", "Ca": "4 N (2 at 2.44 and 2 at 2.48 Å), 6 Ca (4 at 3.28 and 2 at 3.70 Å), 5 Sr (1 at 3.33 and 4 at 3.75 Å) and 1 Sn at 3.81 Å", "Sn": "2 Sn at 2.99 Å (110° apart), 6 Sr (4 at 3.48 and 2 at 3.84 Å) and 1 Ca at 3.81 Å [2 more Sn at 3.70 Å]", "N": "4 Ca (2 at 2.44 and 2 at 2.48 Å) and 2 Sr at 2.54 Å [NCa₄Sr₂ octahedron, angles 84 to 99°]"}, "lowest_mixture_of_other_formulas": [{"formula": "Ca4SnN4", "space_group": "P-1", "share_of_atoms": 0.45, "formation_energy_eV_per_atom": -0.89, "structure_is_from": "the Materials Project"}, {"formula": "SrSn", "space_group": "Cmcm", "share_of_atoms": 0.25, "formation_energy_eV_per_atom": -0.795, "structure_is_from": "the Materials Project"}, {"formula": "Sr7Sn3N2", "space_group": "Pmna", "share_of_atoms": 0.214, "formation_energy_eV_per_atom": -0.811, "structure_is_from": "OQMD"}, {"formula": "Ca7Sn3N2", "space_group": "Cmmm", "share_of_atoms": 0.086, "formation_energy_eV_per_atom": -0.953, "structure_is_from": "Alexandria"}], "energy_above_that_mixture_meV_per_atom": 38}, "structure": {"cell": {"a": 3.7, "b": 21.02, "c": 4.893}, "sites": [["Sr", "4c", 0, 0.1194, 0.25], ["Ca", "4c", 0, 0.2778, 0.25], ["Sn", "4c", 0, 0.4592, 0.25], ["N", "4c", 0, 0.7022, 0.25]], "relaxed_in": "r²SCAN", "before_relaxation": {"source": "a calculated one, made by putting other elements into a structure from the Materials Project or the Crystallography Open Database and relaxing it with the learned potential PET-OMat", "space_group": "Cmcm", "cell": {"a": 3.712, "b": 20.936, "c": 4.971}, "sites": [["Sr", "4c", 0, 0.1183, 0.25], ["Ca", "4c", 0, 0.278, 0.25], ["Sn", "4c", 0, 0.4591, 0.25], ["N", "4c", 0, 0.7016, 0.25]]}}, "notes_on_the_results": {"notes": ["Through its 4 N, Ca shares edges with 4 Ca, and corners with 4 Ca (Ca–N–Ca 99 to 160°). That count leaves out Sr and Sn.", "No moments survive from a start with parallel spins."]}, "run_times": {"relaxation_and_ground_state": ["The learned potential PET-MAD, first guess at the structure, which DFT may not use (8 atoms): 14 s on 4 vCPUs (AMD EPYC).", "r²SCAN single point, 4 runs (8 atoms): from 9 s (160 k-points, light settings) to 19 s (450 k-points) on 4 vCPUs (AMD EPYC), summing to 56 s.", "r²SCAN relaxation, 2 runs (8 atoms, 6 steps): 10 s (200 k-points) and 12 s (450 k-points) on 16 vCPUs (AMD EPYC).", "r²SCAN single point with band energies (8 atoms, 336 k-points, bands at 227 k-points): 9 s on 16 vCPUs (AMD EPYC).", "r²SCAN single point with density of states (8 atoms, 100 k-points, 800-point k-mesh for the density of states): 18 s on 4 vCPUs (AMD EPYC).", "r²SCAN+SOC single point with density of states (8 atoms, 100 k-points, 800-point k-mesh for the density of states): 21 s on 16 vCPUs (AMD EPYC).", "Together these used 20 vCPU-minutes."]}}